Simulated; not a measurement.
{"formula": "Hf4C2Te", "space_group": "R-3m", "property": "electric field gradients and quadrupole couplings", "method": {"name": "r²SCAN", "program": "dft", "known_error": "In our tests on 74 crystals, 83 quadrupole couplings of various elements lay typically 10% from the measured ones, and within 25% four times in five, though small ones can be far off."}, "notes": ["The gradients are for atoms at rest. Vzz is the tensor's principal value of largest size. A coupling is the size of eQVzz/h, for the isotope's tabulated quadrupole moment Q (Stone, IAEA, INDC(NDS)-0833, 2021). A site's number counts its element's sites in the structure's order.", "Spin–orbit coupling is left out, which can move the gradients at and beside Hf and Te. In our tests it moved some heavy elements' by next to nothing, and Bi's in Bi₂Se₃ by over half."], "caution": "Some of these results are doubtful; see the notes after them.", "values": {"sites": {"Hf1": {"Vzz_1e21_V_per_m2": -3.33, "asymmetry": 0.0, "Vzz_axis": "along c", "isotope": "177Hf", "quadrupole_coupling_size_MHz": 272, "highest_NQR_line_MHz": 58.2}, "Hf2": {"Vzz_1e21_V_per_m2": 11.4, "asymmetry": 0.0, "Vzz_axis": "along c", "isotope": "177Hf", "quadrupole_coupling_size_MHz": 932, "highest_NQR_line_MHz": 200}, "C": {"Vzz_1e21_V_per_m2": 0.07, "asymmetry": 0.0}, "Te": {"Vzz_1e21_V_per_m2": 16.5, "asymmetry": 0.0}}}, "structure": {"cell": {"a": 3.417, "c": 35.68}, "sites": [["Hf", "6c", 0, 0, 0.1291], ["Hf", "6c", 0, 0, 0.2713], ["C", "6c", 0, 0, 0.4264], ["Te", "3a", 0, 0, 0]], "relaxed_in": "r²SCAN", "starting_structure": "a guess, made by putting other elements into a known structure and scaling its cell"}, "ground_state": {"method": "r²SCAN", "program": "dft", "energy_above_hull_meV_per_atom": 112, "magnetic_order": "none"}, "notes_on_the_results": {"notes": ["At C and Te, a coarser mesh of k-points may change the gradient by up to a quarter, or by 0.04 × 10²¹ V/m² where it is small."]}, "run_times": {"this_property": ["r²SCAN single point with electric field gradients, 2 runs (7 atoms): 15 s (2,000 k-points) and 18 s (3,456 k-points) on 16 vCPUs (AMD EPYC)."]}}